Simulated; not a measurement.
{"formula": "LaCoGa", "space_group": "Pnma", "property": "orbital make-up of the electronic states", "method": {"name": "r²SCAN, with Löwdin's projections of the states", "program": "our DFT code", "known_error": "In our tests on 61 crystals, our DFT code and VASP agreed within 0.05 eV on a centre and 1 point on a share nine times in ten, but another choice of orbitals often changes a share by 10 to 60% of itself, and typically moves a centre by 0.1 eV, or by 0.3 for an early metal's d and 0.7 for a metal's p."}, "notes": ["Our DFT code projects the states on free atoms' orbitals, made orthogonal by Löwdin's method, and our own script averages over energy, so counts and shares are approximate.", "A shell's centre is the mean energy of the middle 80% of its filled states, over all its element's atoms, and its marks are the means around their 10% and 90% points. Its count includes its share of the bonds, so a formally empty shell has one too.", "Energies are from the Fermi level, and states are counted down to −12 eV, or −17 for La 5d, Ga 4s and Ga 4p. A shell may have gaps between its marks, so its centre is a mean and needn't be a level. Weight in a distant band can pull a mark far out, and the centre too.", "Densities of states are of both spins, and are converged to about 5%, except beside narrow peaks and in dips. Those at the Fermi level are averaged over about 0.1 eV, so beside a steep edge they take in its tail.", "The rest of the states lies in shells that aren't named, such as most elements' outer s, or in no orbital, as between the atoms. Most metals' empty p shells aren't projected on, so their neighbours' counts and shares take in part of that weight.", "The d shell of La is wide enough to take in part of the neighbours' states, so its weight in the filled states and at the Fermi level can be too high.", "The f shell of La is empty in the free atom, so its count is mixed in from other states, and its weight in the filled states and at the Fermi level depends much on the projection.", "The remaining notes are on the crystal's structure and ground state.", "r²SCAN puts the magnetic metals Cr, Fe and Co too low in energy beside many of their compounds, so one that has been made can seem unstable, most of all where that element is among its competing phases.", "A non-collinear magnetic order, of which none was calculated, may be lower.", "r²SCAN can give a metal moments that are too large, or that the real one lacks, and can choose the wrong order."], "caution": "The crystal's structure or ground state is in some doubt; see the notes after the results.", "values": {"filled_shells": {"La 5d": {"electrons_per_atom": 2.5, "centre_eV": -2.07, "lower_mark_eV": -6.0, "upper_mark_eV": -0.3}, "La 4f": {"electrons_per_atom": 0.2, "centre_eV": -1.32, "lower_mark_eV": -3.7, "upper_mark_eV": -0.2}, "Co 3d": {"electrons_per_atom": 7.8, "centre_eV": -1.91, "lower_mark_eV": -3.1, "upper_mark_eV": -0.7}, "Ga 4s": {"electrons_per_atom": 1.2, "centre_eV": -6.37, "lower_mark_eV": -7.2, "upper_mark_eV": -3.5}, "Ga 4p": {"electrons_per_atom": 2.2, "centre_eV": -2.1, "lower_mark_eV": -5.1, "upper_mark_eV": -0.5}}, "states_at_the_fermi_level_per_eV_per_atom": 0.59, "mean_states_per_eV_per_atom_in_ranges_from_the_fermi_level": {"−1.5 to 0 eV": 1.17, "−0.3 to 0 eV": 0.79, "0 to 0.3 eV": 0.6, "0 to 1.5 eV": 0.58}, "shares_at_the_fermi_level_percent": {"Co 3d": 36, "La 5d": 30, "Ga 4p": 21, "La 4f": 5, "Ga 4s": 1, "the rest": 7}, "states_at_the_fermi_level_per_eV_per_atom_of_its_element": {"La 5d": 0.53, "La 4f": 0.083, "Co 3d": 0.64, "Ga 4s": 0.019, "Ga 4p": 0.38}}, "structure": {"cell": {"a": 7.674, "b": 4.635, "c": 6.771}, "sites": [["La", "4c", 0.0384, 0.25, 0.181], ["Co", "4c", 0.3615, 0.25, 0.9326], ["Ga", "4c", 0.1826, 0.25, 0.6178]], "relaxed_in": "r²SCAN", "starting_structure": "a calculated one from the Alexandria database"}, "ground_state": {"method": "r²SCAN", "program": "our DFT code", "energy_above_hull_meV_per_atom": 89, "magnetic_order": "antiferromagnetic"}, "notes_on_the_results": {"notes": ["Within 1.5 eV of the Fermi level the density of states, per eV and atom and averaged over about 0.1 eV, is highest (1.62) at −1.30 eV. Within 1.5 eV of the Fermi level it is lowest (0.46) at +1.10 eV.", "The remaining notes are on the crystal's structure and ground state.", "Another structure of this formula, one built by analogy with a form of CeCoGa, in space group C2/m, lies 32 meV per atom below the crystal.", "In its magnetic order, a distortion shifts atoms by up to 0.01 Å, which is averaged out in the structure that is given."]}, "run_times": {"this_property": ["Our DFT code, r²SCAN single point with density of states (24 atoms, 120 k-points, 630-point k-mesh for the density of states, spin-polarised): 4.1 min on 16 vCPUs (Intel Xeon)."]}}